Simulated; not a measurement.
{"formula": "Mg3TeSe2", "space_group": "Cc", "property": "point defect", "of": {"defect": "interstitial Te"}, "method": {"name": "HSE06 supercell at one k-point, with the atoms held where r²SCAN+rVV10 left them after a search in PBEsol, and corrected for its size", "program": "VASP 6.6.1, with our DFT code for the band gap and the permittivities, and pydefect 0.10.1 for the correction", "known_error": "This sort of defect wasn't checked systematically, but donors' levels deeper than 0.1 eV were 0.3 eV from measured ones on average, and anion vacancies' 0.5 eV."}, "notes": ["Charges from +4 to −2 were calculated, in a supercell of 48 atoms whose images lie 11.4 Å apart. There, at one mean-value k-point, away from Γ, VASP relaxed 32 defect structures with PBEsol, and then, with r²SCAN+rVV10, the best at each charge that the defect held. A relaxation stops, often at its first step in the second functional, once it is predicted to gain under 4 meV more in the first or 8 meV in the second, and that gain is counted. One that runs out of steps may have up to 50 meV left. The size correction (after Kumagai and Oba) uses a static permittivity of 6.9 to 7.0 by axis.", "The remaining notes are on the crystal's structure and ground state.", "The gap in r²SCAN+rVV10 is typically 20 to 30% too narrow, by our tests.", "With spin–orbit coupling a gap in r²SCAN+rVV10 is usually too narrow, so it needn't be nearer the real one than the gap without."], "caution": "Some of these results are doubtful; see the notes after them.", "values": {"host_band_gap_eV": 3.24, "stable_charges": [2, 0, -2], "transition_levels": [{"charges": "+2/0", "above_valence_band_eV": 1.02, "below_conduction_band_eV": 2.23}, {"charges": "0/-2", "above_valence_band_eV": 2.9, "below_conduction_band_eV": 0.34}]}, "structure": {"cell": {"a": 7.461, "b": 12.939, "c": 7.452, "beta": 109.3}, "sites": [["Mg", "4a", 0, 0.0824, 0], ["Mg", "4a", 0.0262, 0.239, 0.5018], ["Mg", "4a", 0.031, 0.4057, 0.0222], ["Te", "4a", 0.3934, 0.086, 0.1308], ["Se", "4a", 0.3928, 0.2544, 0.6339], ["Se", "4a", 0.3947, 0.4175, 0.1332]], "relaxed_in": "r²SCAN+rVV10", "starting_structure": "a calculated one from the Alexandria database"}, "ground_state": {"method": "r²SCAN+rVV10", "program": "our DFT code", "energy_above_hull_meV_per_atom": 27, "magnetic_order": "none"}, "notes_on_the_results": {"notes": ["VASP then ran HSE06 on six of the defect's structures and on the perfect cell, with the atoms held. Those are the states that were stable in r²SCAN or might become so, and the hybrid hasn't tested any other charge. The valence-band top is the perfect cell's highest level, moved by r²SCAN's step from its k-point to the true top, and the gap of 3.2 eV is HSE06's by our DFT code. These values leave out spin–orbit coupling, which narrows the ground state's gap by 0.13 eV.", "As the Fermi level rises through the gap, the defect's charge goes from +2 to 0, then −2. (+2/0) lies 1.02 eV above the valence-band top and 2.23 eV below the conduction-band bottom. It takes more than one electron at once (negative U), and there the charge +1 lies 0.20 eV higher. (0/−2) lies 2.90 eV above the valence-band top and 0.34 eV below the conduction-band bottom. It takes more than one electron at once (negative U), and there the charge −1 lies 0.20 eV higher.", "Counting from the valence-band top, the study from r²SCAN+rVV10's energies, in the same gap, has (+2/0) at 1.02 eV; (0/−2) at 2.89 eV.", "At a charge of −2, it has 4 Mg at 2.65 to 2.94 Å, and one Te atom has moved 1.8 Å away from it. At a charge of 0, it has 4 Mg at 2.66 to 3.22 Å, 1 Te at 2.73 Å and 1 Se at 3.15 Å, and one Te atom has moved 1.1 Å away from it. At a charge of +2, it has 2 Te at 2.79 Å, 2 Mg at 3.08 to 3.23 Å and 1 Se at 3.16 Å, and one Mg atom has moved 2.3 Å away from it.", "Only its likeliest places were calculated, so a lower one may have been missed. At a charge of +2 it has pushed one Mg so far that it may have taken that atom's site, and left that atom as the interstitial. The two may then cost less apart. Only the nearest neighbours are listed, so longer bonds may be left out.", "HSE06 often makes so wide a gap too narrow, by a few tenths of an eV or, in the widest, by over 2 eV, so levels may lie further from one edge or both than is given, and one just inside the true gap may be missed."]}, "run_times": {"this_property": ["Our DFT code, r²SCAN single point, 2 runs (12 atoms): 14 s (3×3×3 k-mesh) and 37 s (5×5×5 k-mesh) on 4 vCPUs (AMD EPYC).", "Our DFT code, r²SCAN single point with band energies (12 atoms, 3×3×3 k-mesh, bands at 77 k-points): 17 s on 16 vCPUs (AMD EPYC).", "Our DFT code, r²SCAN single point with band energies, 2 runs (12 atoms): 19 s (3×3×3 k-mesh, bands at 10 k-points) and 27 s (4×4×4 k-mesh, bands at 4 k-points) on 4 vCPUs (AMD EPYC).", "Our DFT code, HSE06 single point with band energies (12 atoms, 3×3×3 k-mesh, bands at 2 k-points): 2.1 min on 16 vCPUs (AMD EPYC).", "Our DFT code, r²SCAN DFPT Γ-point phonons, permittivity and Born charges with their ground state (12 atoms, 3×3×3 k-mesh, further k-points of its own for the field's response): 74 s on 16 vCPUs (AMD EPYC).", "pydefect, finite-size charge corrections, 35 runs: 2 to 3 s each on 4 vCPUs (AMD EPYC), summing to 94 s.", "Its runs, timed or not, include those on the perfect crystal, and the semilocal search for the defect's structures."]}}